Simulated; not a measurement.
{"formula": "BaGa2O(BO3)2", "space_group": "R32", "property": "spin–orbit splittings at the band edges", "method": {"name": "r²SCAN with spin–orbit coupling", "program": "dft", "known_error": "In our tests on 11 semiconductors with no atom heavier than tellurium, r²SCAN's split-off energies were typically 5% under the measured ones (in Carrier and Wei, arXiv:cond-mat/0403409), while its gaps are usually too narrow, and its spin splittings have had only one test against measurement (Sakano et al., arXiv:1205.3005)."}, "notes": ["The bands, and so the gap, were made self-consistent with spin–orbit coupling, with no atom moved.", "Coordinates of k are in the reciprocal axes of the conventional cell.", "The remaining notes are on the crystal's structure and ground state.", "The gap in r²SCAN is typically 20 to 30% too narrow, by our tests."], "structure": {"cell": {"a": 5.034, "c": 25.68}, "sites": [["Ba", "3a", 0, 0, 0], ["Ga", "6c", 0, 0, 0.4321], ["B", "6c", 0, 0, 0.263], ["O", "3b", 0, 0, 0.5], ["O", "18f", 0.0357, 0.4297, 0.9327]], "relaxed_in": "r²SCAN", "starting_structure": "a calculated one from the Alexandria database"}, "values": {"r²SCAN_gap_without_the_coupling_eV": 4.55, "r²SCAN_gap_with_the_coupling_eV": 4.55, "valence_top_at": "near k = (0.36, 0, 0.53)", "conduction_bottom_at": "Γ", "valence_spin_splitting_meV": 6, "conduction_spin_splitting_meV": 0, "conduction_spin_splitting_coefficient_α_eV_Å": "under 0.05"}, "ground_state": {"method": "r²SCAN", "program": "dft", "energy_above_hull_meV_per_atom": 55, "magnetic_order": "none"}, "notes_on_the_results": {"notes": ["Without the coupling, neither edge is a threefold level that lies clear of the other bands, so no split-off energy is given.", "Spins at the valence edge: the band's two branches lie 6.1 meV apart. The edge is a valley away from the k-points at which time reversal makes them meet, so it has no linear coefficient.", "Spins at the conduction edge: the band's two branches lie within 1 meV of each other. Near Γ they have no splitting that is linear in k, or one with a coefficient under 0.05 eV Å.", "The remaining notes are on the crystal's structure and ground state.", "The crystal lies 55 meV per atom above another structure of this formula, a measured one (COD 6000028) in space group Cmcm."]}, "run_times": {"this_property": ["r²SCAN+SOC single point with band energies (12 atoms, 49 k-points, with a search for the band edges over many further k-points): 21 s on 16 vCPUs (AMD EPYC)."]}}